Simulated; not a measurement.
{"formula": "BaGe7P12", "space_group": "R-3", "property": "elastic stiffness", "method": {"name": "r²SCAN, from the stresses under strains of about 1% with the atoms relaxed, at 0 K", "program": "dft", "known_error": "In our tests of r²SCAN on semiconductors and insulators without moments, the bulk modulus was typically 6% from the measured one (167 crystals), and the shear modulus 4%, mostly too high (57)."}, "notes": ["The constants are the independent ones, in Voigt's notation, with x along a and y in the plane of a and b.", "The first three moduli are a polycrystal's, as Hill's means of Reuss's and Voigt's bounds, and they give the sound speeds and the Debye temperature. The hydrostatic bulk modulus is a single crystal's, in the limit of zero pressure. The minimum conductivity is Cahill's estimate of what vibrations alone would carry in the same solid fully disordered, at high temperature, and isn't the crystal's.", "An elastically stable crystal can still have unstable vibrations.", "The remaining notes are on the crystal's structure and ground state.", "The gap in r²SCAN is typically 20 to 30% too narrow, by our tests."], "structure": {"cell": {"a": 12.728, "c": 9.342}, "sites": [["Ba", "3a", 0, 0, 0], ["Ge", "3b", 0, 0, 0.5], ["Ge", "18f", 0.0296, 0.4284, 0.0463], ["P", "18f", 0.0047, 0.5701, 0.7061], ["P", "18f", 0.067, 0.8945, 0.6816]], "relaxed_in": "r²SCAN", "starting_structure": "a calculated one from the Open Quantum Materials Database"}, "values": {"bulk_modulus_GPa": 50.2, "shear_modulus_GPa": 37.7, "young_modulus_GPa": 90.4, "poisson_ratio": 0.2, "elastically_stable": true, "elastic_constants_GPa": {"C11": 115, "C12": 24.0, "C13": 21.7, "C33": 90.6, "C44": 31.8, "C14": -1.4, "C15": -6.9}, "density_g_per_cm3": 3.87, "hydrostatic_bulk_modulus_GPa": 49.9, "bulk_modulus_bounds_GPa": [49.9, 50.6], "shear_modulus_bounds_GPa": [36.6, 38.7], "universal_anisotropy_index": 0.3, "bulk_over_shear_modulus": 1.33, "young_moduli_along_x_y_z_GPa": [104, 104, 83.8], "linear_compressibilities_along_x_y_z_per_TPa": [5.91, 5.91, 8.2], "longitudinal_sound_speed_km_per_s": 5.1, "transverse_sound_speed_km_per_s": 3.12, "mean_sound_speed_km_per_s": 3.44, "debye_temperature_K": 367, "minimum_lattice_thermal_conductivity_W_per_m_K": 0.81}, "ground_state": {"method": "r²SCAN", "program": "dft", "energy_above_hull_meV_per_atom": 0, "magnetic_order": "none"}, "run_times": {"this_property": ["r²SCAN relaxation in a fixed cell for the elastic constants, 5 runs (20 atoms, 54 k-points): from 14 s (3 steps) to 59 s (5 steps) on 16 vCPUs, summing to 3.2 min."]}}